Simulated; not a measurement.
{"formula": "CoSnO3", "space_group": "R3c", "property": "altermagnetism and spin splitting", "method": {"name": "r²SCAN+U (U = 2.3 eV on Co)", "program": "dft", "known_error": "Its classing of a given order agreed with a second analysis for all 137 antiferromagnets in our tests, and r²SCAN overstated the largest splitting by 40% in the one metal that we set against photoemission (Yang et al., arXiv:2405.12575)."}, "notes": ["In the calculated order, spins are opposed in all of the Co–Co pairs at 3.84 Å and in none at 5.28 Å. The real crystal's pattern can be another.", "A mean splitting is over a k-mesh with points where symmetry allows no splitting, which in our tests made it typically 5% too low, and can hide most of a small one.", "The remaining notes are on the crystal's structure and ground state.", "In our tests on oxides, the gap in r²SCAN with a U missed measured ones by 0.5 eV on average, and was about as often too wide as too narrow.", "r²SCAN+U can choose the wrong magnetic order, or give one to a crystal that really has none."], "values": {"is_altermagnet": true, "largest_spin_moment_within_a_sphere_μB": 2.57, "wave_type": "g", "mean_splitting_in_the_top_1_eV_of_filled_states_eV": 0.026, "mean_splitting_in_the_bottom_1_eV_of_empty_states_eV": 0.0, "largest_splitting_in_those_filled_states_eV": 0.197, "is_clearly_below_other_sorts_of_order": true, "best_other_order_less_best_altermagnet_meV_per_magnetic_atom": 5.2}, "structure": {"cell": {"a": 5.285, "c": 13.996}, "sites": [["Co", "6a", 0, 0, 0], ["Sn", "6a", 0, 0, 0.2128], ["O", "18b", 0.0382, 0.3601, 0.2796]], "relaxed_in": "r²SCAN+U (U = 2.3 eV on Co)", "starting_structure": "a calculated one from the Alexandria database"}, "ground_state": {"method": "r²SCAN+U", "program": "dft", "energy_above_hull_meV_per_atom": 11, "magnetic_order": "antiferromagnetic"}, "notes_on_the_results": {"notes": ["It is an altermagnet, of g-wave type. No translation or inversion takes one spin's atoms to the other's, but a glide reflection does. So the two spins' bands are split, with a sign that changes across four surfaces through Γ. Of the orders that were searched, the best that isn't an altermagnet lies 5.2 meV per Co higher. That compares the best order of each sort on the structure and k-points of the search's rougher runs, and so leaves out what each gains by relaxing. An order that alternates from cell to cell is no altermagnet. For each of the 3 distinct ways to double the cell, the one that is most like this order was also run, with no atom moved from this order's own relaxed structure. The lowest of those, which alternates across the (012) planes, lies 5.2 meV per Co higher. The energy that is given for the best other order counts the lowest of the doubled cells too.", "The splittings leave out spin–orbit coupling, and are between each band and the same band of the other spin at its k-point. The largest splitting found in the top 1 eV of the filled states is 0.20 eV, between −1.11 and −0.91 eV from the valence top, at a point near k = (0.25, 0.13, 0.29). Bands are paired in order of energy, which understates a splitting where they cross. Here k is in the reciprocal axes of the conventional cell."]}, "run_times": {"this_property": ["r²SCAN+U single point (10 atoms, 6×6×6 k-mesh, spin-polarised): 25 s on 4 vCPUs (AMD EPYC).", "r²SCAN+U single point, 3 runs (20 atoms, 108 k-points, spin-polarised): 12 to 34 s each on 16 vCPUs (AMD EPYC), summing to 74 s.", "Together these used 21 vCPU-minutes."]}}